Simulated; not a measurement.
{"formula": "SrCaNi4Ge2", "space_group": "P-6m2", "property": "optical response and colour of a metal", "method": {"name": "r²SCAN", "program": "dft", "known_error": "In our tests on 21 metals, its reflectance near 633 nm missed the measured one by 4 percentage points in the median, but by 19 to 28 in copper, TiN and AuAl₂, and in an earlier test by 38 in VN."}, "notes": ["The spectrum is that of independent particles, without local fields or spin–orbit coupling. The free electrons' damping isn't calculated, but taken as 0.1 eV. The transitions between bands are smeared by 0.1 eV, and their lifetimes, which would smooth peaks and dips, are left out.", "A reflectance is a flat surface's at normal incidence, and the colour is that of its mirror reflection in daylight. They and ε are means over polarisations. The film is free-standing and has that mean ε, and the sunlight is AM1.5G. The sphere is far smaller than the wavelength, and a value for a range is a mean over photon energy. The dip is the lowest clear local minimum from 390 to 750 nm, and its place is only rough.", "The lowest plasmon is taken as the first energy at which ε₁ rises through zero with an ε₂ under 2, or under 5 if that zero is sharp. The strongest peak of energy loss can lie far higher."], "structure": {"cell": {"a": 4.075, "c": 10.134}, "sites": [["Sr", "1a", 0, 0, 0], ["Ca", "1d", "1/3", "2/3", 0.5], ["Ni", "2g", 0, 0, 0.2938], ["Ni", "2h", "1/3", "2/3", 0.224], ["Ge", "2i", "2/3", "1/3", 0.259]], "relaxed_in": "r²SCAN", "starting_structure": "a calculated one from the Open Quantum Materials Database"}, "values": {"unscreened_plasma_energy_of_free_electrons_eV": 5.33, "least_unscreened_plasma_energy_over_polarisations_eV": 1.74, "polarisation_of_plasmon_and_onset": "across c", "lowest_plasmon_eV": 6.76, "interband_onset_eV": null, "reflectance_percent": {"450 nm": 48, "550 nm": 42, "633 nm": 50, "650 nm": 52}, "permittivity_at_633_nm": {"ε1": -1.7, "ε2": 9.8}, "dip_in_reflectance": {"wavelength_nm": 540, "reflectance_percent": 42}, "interband_ε2": {"0.5 eV": 8.3, "0.75 eV": 5.1, "1 eV": 5.6, "1.25 eV": 10, "1.5 eV": 15, "2 eV": 9.2, "3 eV": 6.1, "5 eV": 4.9}, "plasmonic_quality_−ε1/ε2_at_633_nm": 0.18, "colour_CIELAB": {"L*": 72, "a*": 4, "b*": -4, "C*": 6}, "sunlight_absorbed_by_an_opaque_piece_percent": 43, "daylight_through_a_10_nm_film_percent": 40, "width_of_hyperbolic_range_eV": 0.73, "absorption_of_a_small_sphere_in_water_um2_per_um3": {"400 to 700 nm": 28, "700 to 1350 nm": 6.6}, "mean_interband_ε2_from_800_to_2500_nm": 8.4}, "ground_state": {"method": "r²SCAN", "program": "dft", "energy_above_hull_meV_per_atom": 4, "magnetic_order": "none"}, "notes_on_the_results": {"notes": ["The free electrons' plasma energy is 5.33 eV (6.4 across c and 1.7 along c). The plasmon is given for light polarised across c, where the crystal conducts best. That polarisation's ε₁ first rises through zero at 2.34 eV, but with an ε₂ of 9.6 that is too damped to count as a plasmon. The lowest zero that is sharp, or has little loss, is the plasmon at 6.76 eV. By axis, the lowest plasmons are: 6.76 eV (a zero at 2.34 eV is too damped) across c and none under 8 eV (a zero at 0.53 eV is too damped) along c.", "Up to 8 eV, the mean ε₂ of the transitions between bands has local peaks of 15 at 1.5 eV, 12 at 2.4 eV and 5.3 at 6.4 eV. For light polarised across c, the ε₂ of the transitions between bands is already over 1 at 0.3 eV, the lowest energy that is looked at, so no onset is given. A clear window, in which it stays under 1 just above the plasmon, is looked for only where the plasmon lies under 5 eV.", "At 633 nm, by axis, ε is −4.2 + 7.7i across c and 3.3 + 14i along c. Depending on the polarisation, it reflects 53% across c and 44% along c, a contrast of 9 points.", "Between 0.5 and 5 eV, a small sphere of it in water absorbs with its most prominent peak at 3.72 eV, where its cross-section for each volume is 53 μm² per μm³ and ε is −0.95 + 4.9i for the polarisation that absorbs most. The sphere's plasmon needs ε₁ near −3.5 and a small ε₂.", "From 0.61 eV to 1.34 eV the crystal is hyperbolic: ε₁ is negative for one polarisation and positive for another, and in both larger in size than ε₂. The loss matters least at 0.76 eV, where ε is −63 + 16i across c and 9.5 + 2.3i along c. Its lower end is set by the positive ε₁, and just beyond it ε is 3.8 + 4.1i along c. Its upper end is set by the positive ε₁, and just beyond it ε is 23 + 23i along c."]}, "run_times": {"this_property": ["r²SCAN single point with independent-particle optics (8 atoms, 605 k-points, 135 bands, k·p interpolation between the k-points): 99 s on 4 vCPUs (AMD EPYC)."]}}